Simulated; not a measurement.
{"formula": "LiTaO3", "space_group": "Pnma", "property": "point defect", "of": {"defect": "interstitial H"}, "method": {"name": "HSE06 supercell at one k-point, with the atoms held where r²SCAN left them after a search in PBEsol, and corrected for its size", "program": "VASP 6.6.1, with our DFT code for the band gap and the permittivities, and pydefect 0.10.1 for the correction", "known_error": "Hydrogen's levels were 0.09 eV from measured ones on average in eight semiconductors, though in wide gaps it came out deep where a shallow state is also seen."}, "notes": ["Charges from +1 to −1 were calculated, in a supercell of 80 atoms whose images lie 9.9 Å apart. There, at one mean-value k-point, away from Γ, VASP relaxed twelve defect structures with PBEsol, and then, with r²SCAN, the best at each charge that the defect held. A relaxation stops, often at its first step in the second functional, once it is predicted to gain under 4 meV more in the first or 8 meV in the second, and that gain is counted. One that runs out of steps may have up to 50 meV left. The size correction (after Kumagai and Oba) uses a static permittivity of 19 to 76 by axis.", "VASP then ran HSE06 on three of the defect's structures and on the perfect cell, with the atoms held. Those are the states that were stable in r²SCAN or might become so, and the hybrid hasn't tested any other charge. The valence-band top is the perfect cell's highest level, moved by r²SCAN's step from its k-point to the true top, and the gap of 4.2 eV is HSE06's by our DFT code. These values leave out spin–orbit coupling, which hardly changes the ground state's gap.", "Only its likeliest places were calculated, so a lower one may have been missed. Only the nearest neighbours are listed, so longer bonds may be left out.", "In such a compound of Ta, HSE06's gap may be too wide as well as too narrow, and the levels' depths err with it.", "The remaining notes are on the crystal's structure and ground state.", "In a wide-gap oxide of Ti, V, Nb, Ta, Mo or W, the gap in r²SCAN is typically 0 to 15% below the measured edge of absorption, by our tests."], "structure": {"cell": {"a": 5.076, "b": 8.499, "c": 4.702}, "sites": [["Li", "4a", 0, 0, 0], ["Ta", "4c", 0.0564, 0.25, 0.4431], ["O", "4c", 0.3917, 0.25, 0.6924], ["O", "8d", 0.2022, 0.6023, 0.7068]], "relaxed_in": "r²SCAN", "starting_structure": "a calculated one from the Materials Project"}, "values": {"host_band_gap_eV": 4.24, "stable_charges": [1, -1], "transition_levels": [{"charges": "+1/-1", "above_valence_band_eV": 3.84, "below_conduction_band_eV": 0.4}]}, "ground_state": {"method": "r²SCAN", "program": "our DFT code", "energy_above_hull_meV_per_atom": 111, "magnetic_order": "none"}, "notes_on_the_results": {"notes": ["As the Fermi level rises through the gap, the defect's charge goes from +1 to −1. (+1/−1) lies 3.84 eV above the valence-band top and 0.40 eV below the conduction-band bottom. It takes more than one electron at once (negative U), and there the charge 0 lies 0.39 eV higher by a hydrogen-like estimate.", "Counting from the valence-band top, the study from r²SCAN's energies, in the same gap, has (+1/−1) at 3.74 eV.", "At a charge of +1, it has 1 O at 0.97 Å. At a charge of −1, it has 1 Ta at 1.70 Å, 1 Li at 1.84 Å and 1 O at 1.93 Å.", "The remaining notes are on the crystal's structure and ground state.", "The crystal lies 111 meV per atom above another structure of this formula, a measured one (COD 2101846) in space group R3c."]}, "run_times": {"this_property": ["Our DFT code, r²SCAN single point (20 atoms, 48 k-points): 11 s on 4 vCPUs (AMD EPYC).", "Our DFT code, HSE06 single point (20 atoms, 32 k-points): 26 s on 16 vCPUs (AMD EPYC).", "Our DFT code, r²SCAN single point with band energies (20 atoms, 108 k-points, bands at 4 k-points): 16 s on 4 vCPUs (Intel Xeon Platinum 8488C).", "Our DFT code, r²SCAN DFPT Γ-point phonons, permittivity and Born charges with their ground state (20 atoms, 48 k-points, 192-point k-mesh for the field's response in a reduced basis): 4.0 min on 16 vCPUs (AMD EPYC).", "pydefect, finite-size charge corrections, 19 runs: 2 to 3 s each on 4 vCPUs (AMD EPYC), summing to 45 s.", "Its runs, timed or not, include those on the perfect crystal, and the semilocal search for the defect's structures."]}}